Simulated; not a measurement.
{"material": "amorphous La₀.₈Ti₀.₂O₁.₆ on 4H-SiC", "family": "amorphous insulators on GaN and silicon carbide", "design": {"channel": "4H-SiC", "host": "La", "guest": "Ti", "share": 0.2, "nitrogen": 0}, "what": "one periodic stack of amorphous La₀.₈Ti₀.₂O₁.₆ and 4H-SiC(0001), with two interfaces", "formula": "La28Ti7C120H24O68Si120", "method": "Quenched from the melt with the learned potential PET-MAD, and partly relaxed in r²SCAN with the channel's inner planes held. The barriers use this stack's line-up, HSE06 edges for the channel, and dielectric-dependent PBE0 edges for the vibrating glass. The channel is two mirrored halves, whose backs are capped with hydrogen and face each other across a gap.", "check_against_measurements": {"summary": "Barriers for holes were compared with 18 photoemission values from three groups, mostly of simple oxides on GaN. A change of insulator within one group's values was 0.63 eV off, against 1.03 eV for predicting no change, but among the metal oxides alone it was hardly better than predicting no change. Barriers for electrons failed the same check (1.6 eV off, no better than no change), and oxynitrides, the interface's own dipole and the other properties are unchecked.", "properties": {"barrier for holes": {"bar": "missed, with an error in a change of 0.63 eV, where 0.5 was allowed and predicting no change gives 1.03", "least_change_taken_as_resolved": "0.65 eV"}}, "failed": {"barrier for electrons": "an error in a change of 1.63 eV, against a bar of 0.50 and 1.60 for predicting no change"}}, "known_limit": "Against 12 measured cases on GaN and SiC, ten of this method's conduction edges were within about 0.8 eV, as often high as low. MgO's was about 3 eV too low, and that of an oxide of Al and Ti 1.5 eV too high. So a change in the barrier for electrons between insulators was no better than predicting none.", "caveats": ["By our own rule, a cell is partly crystallised if its cations' strongest Bragg peak is over half a perfect crystal's. Glassy ones have 0.15 to 0.4 of it, and some lie between.", "The hybrid's gaps of these glasses can miss those of real films by about 2 eV either way. Silica's is 9.9 eV against a measured 8.9 (Afanas'ev and Stesmans, 2000), and MgO's barriers on GaN are 2.3 eV for holes and 0.1 for electrons, against a measured 1.2 and 2.8 (Supardan and colleagues, 2019)."], "quench_ps": 13.8, "partly_crystallised": false, "strongest_bragg_peak_of_the_cations": 0.463, "barriers_ev": {"electrons": 0.737, "holes": 1.581}, "r2scan_gap_at_one_k_point_ev": 1.457, "largest_force_left_ev_angstrom": 0.434, "structure_from_learned_potential": {"lattice_angstrom": [[9.228, 5.328, 0.0], [-9.228, 5.328, 0.0], [0.0, 0.0, 46.42]], "sites_fractional": [["Si", 0.999, 0.4976, 0.5906], ["Si", 0.1658, 0.8283, 0.5896], ["Si", 0.0051, 0.9988, 0.591], ["Si", 0.167, 0.335, 0.5906], ["Si", 0.3342, 0.6673, 0.5901], ["Si", 0.3341, 0.1684, 0.585], ["Si", 0.5005, 0.5034, 0.5921], ["Si", 0.6668, 0.8319, 0.5909], ["Si", 0.4983, 0.0002, 0.5916], ["Si", 0.6663, 0.3269, 0.5906], ["Si", 0.8347, 0.6673, 0.5915], ["Si", 0.8352, 0.1656, 0.5911], ["C", 0.1669, 0.6636, 0.5763], ["C", 0.3326, 0.9991, 0.5763], ["C", 0.1665, 0.1684, 0.5762], ["C", 0.334, 0.5001, 0.5772], ["C", 0.5009, 0.8345, 0.5772], ["C", 0.5026, 0.3366, 0.5772], ["C", 0.6674, 0.6666, 0.5772], ["C", 0.8356, 0.9986, 0.578], ["C", 0.6674, 0.1625, 0.5769], ["C", 0.8318, 0.4983, 0.5774], ["C", 0.0008, 0.8317, 0.5766], ["C", 0.9995, 0.3314, 0.5767], ["Si", 0.1665, 0.6658, 0.536], ["Si", 0.3333, 0.9997, 0.5356], ["Si", 0.1662, 0.1669, 0.5356], ["Si", 0.3335, 0.5002, 0.5364], ["Si", 0.5004, 0.8338, 0.5364], ["Si", 0.5008, 0.3346, 0.536], ["Si", 0.6668, 0.6667, 0.5365], ["Si", 0.8334, 0.9995, 0.5367], ["Si", 0.6672, 0.1658, 0.5364], ["Si", 0.8331, 0.4999, 0.5366], ["Si", 0.9995, 0.8326, 0.5362], ["Si", 0.9996, 0.333, 0.5363], ["C", 0.1667, 0.5, 0.5227], ["C", 0.3333, 0.8333, 0.5227], ["C", 0.1667, 1.0, 0.5227], ["C", 0.3333, 0.3333, 0.5227], ["C", 0.5, 0.6667, 0.5227], ["C", 0.5, 0.1667, 0.5227], ["C", 0.6667, 0.5, 0.5227], ["C", 0.8333, 0.8333, 0.5227], ["C", 0.6667, 1.0, 0.5227], ["C", 0.8333, 0.3333, 0.5227], ["C", 0.0, 0.6667, 0.5227], ["C", 0.0, 0.1667, 0.5227], ["Si", 0.1667, 0.5, 0.4819], ["Si", 0.3333, 0.8333, 0.4819], ["Si", 0.1667, 1.0, 0.4819], ["Si", 0.3333, 0.3333, 0.4819], ["Si", 0.5, 0.6667, 0.4819], ["Si", 0.5, 0.1667, 0.4819], ["Si", 0.6667, 0.5, 0.4819], ["Si", 0.8333, 0.8333, 0.4819], ["Si", 0.6667, 1.0, 0.4819], ["Si", 0.8333, 0.3333, 0.4819], ["Si", 0.0, 0.6667, 0.4819], ["Si", 0.0, 0.1667, 0.4819], ["C", 0.1667, 0.6667, 0.4683], ["C", 0.3333, 0.0, 0.4683], ["C", 0.1667, 0.1667, 0.4683], ["C", 0.3333, 0.5, 0.4683], ["C", 0.5, 0.8333, 0.4683], ["C", 0.5, 0.3333, 0.4683], ["C", 0.6667, 0.6667, 0.4683], ["C", 0.8333, 0.0, 0.4683], ["C", 0.6667, 0.1667, 0.4683], ["C", 0.8333, 0.5, 0.4683], ["C", 0.0, 0.8333, 0.4683], ["C", 0.0, 0.3333, 0.4683], ["Si", 0.1667, 0.6667, 0.4276], ["Si", 0.3333, 0.0, 0.4276], ["Si", 0.1667, 0.1667, 0.4276], ["Si", 0.3333, 0.5, 0.4276], ["Si", 0.5, 0.8333, 0.4276], ["Si", 0.5, 0.3333, 0.4276], ["Si", 0.6667, 0.6667, 0.4276], ["Si", 0.8333, 0.0, 0.4276], ["Si", 0.6667, 0.1667, 0.4276], ["Si", 0.8333, 0.5, 0.4276], ["Si", 0.0, 0.8333, 0.4276], ["Si", 0.0, 0.3333, 0.4276], ["C", 1.0, 0.5, 0.4142], ["C", 0.1667, 0.8333, 0.4142], ["C", 0.0, 0.0, 0.4142], ["C", 0.1667, 0.3333, 0.4142], ["C", 0.3333, 0.6667, 0.4142], ["C", 0.3333, 0.1667, 0.4142], ["C", 0.5, 0.5, 0.4142], ["C", 0.6667, 0.8333, 0.4142], ["C", 0.5, 1.0, 0.4142], ["C", 0.6667, 0.3333, 0.4142], ["C", 0.8333, 0.6667, 0.4142], ["C", 0.8333, 0.1667, 0.4142], ["Si", 1.0, 0.5, 0.3734], ["Si", 0.1667, 0.8333, 0.3734], ["Si", 0.0, 0.0, 0.3734], ["Si", 0.1667, 0.3333, 0.3734], ["Si", 0.3333, 0.6667, 0.3734], ["Si", 0.3333, 0.1667, 0.3734], ["Si", 0.5, 0.5, 0.3734], ["Si", 0.6667, 0.8333, 0.3734], ["Si", 0.5, 1.0, 0.3734], ["Si", 0.6667, 0.3333, 0.3734], ["Si", 0.8333, 0.6667, 0.3734], ["Si", 0.8333, 0.1667, 0.3734], ["C", 0.1667, 0.6667, 0.3598], ["C", 0.3333, 0.0, 0.3598], ["C", 0.1667, 0.1667, 0.3598], ["C", 0.3333, 0.5, 0.3598], ["C", 0.5, 0.8333, 0.3598], ["C", 0.5, 0.3333, 0.3598], ["C", 0.6667, 0.6667, 0.3598], ["C", 0.8333, 0.0, 0.3598], ["C", 0.6667, 0.1667, 0.3598], ["C", 0.8333, 0.5, 0.3598], ["C", 0.0, 0.8333, 0.3598], ["C", 0.0, 0.3333, 0.3598], ["H", 0.1667, 0.6667, 0.3368], ["H", 0.3333, 0.0, 0.3368], ["H", 0.1667, 0.1667, 0.3368], ["H", 0.3333, 0.5, 0.3368], ["H", 0.5, 0.8333, 0.3368], ["H", 0.5, 0.3333, 0.3368], ["H", 0.6667, 0.6667, 0.3368], ["H", 0.8333, 0.0, 0.3368], ["H", 0.6667, 0.1667, 0.3368], ["H", 0.8333, 0.5, 0.3368], ["H", 0.0, 0.8333, 0.3368], ["H", 0.0, 0.3333, 0.3368], ["Si", 0.9999, 0.4984, 0.9991], ["Si", 0.1667, 0.8329, 0.9988], ["Si", 0.0056, 0.003, 0.9993], ["Si", 0.1672, 0.3339, 0.0055], ["Si", 0.3309, 0.6654, 0.0007], ["Si", 0.3377, 0.1771, 0.0002], ["Si", 0.4965, 0.5038, 0.0007], ["Si", 0.6678, 0.8358, 0.9987], ["Si", 0.4996, 0.001, 0.9976], ["Si", 0.6652, 0.3362, 0.9996], ["Si", 0.8309, 0.6664, 0.9975], ["Si", 0.8378, 0.1656, 0.9982], ["C", 0.1648, 0.6664, 0.0134], ["C", 0.334, 0.0035, 0.0121], ["C", 0.1685, 0.1672, 0.0148], ["C", 0.3327, 0.5023, 0.0156], ["C", 0.4997, 0.8349, 0.0127], ["C", 0.5022, 0.3392, 0.0143], ["C", 0.6669, 0.669, 0.0128], ["C", 0.8361, 0.0006, 0.0129], ["C", 0.6683, 0.1672, 0.0117], ["C", 0.8342, 0.5015, 0.0126], ["C", 0.9996, 0.8326, 0.0124], ["C", 0.9978, 0.3328, 0.0141], ["Si", 0.166, 0.6668, 0.054], ["Si", 0.3337, 0.0005, 0.0534], ["Si", 0.1668, 0.1664, 0.055], ["Si", 0.3333, 0.5004, 0.0554], ["Si", 0.5002, 0.8341, 0.0536], ["Si", 0.5007, 0.3344, 0.0545], ["Si", 0.6673, 0.6674, 0.0537], ["Si", 0.8336, 0.9999, 0.0537], ["Si", 0.6669, 0.1664, 0.0533], ["Si", 0.8336, 0.5007, 0.0536], ["Si", 0.9995, 0.8327, 0.0535], ["Si", 0.9992, 0.3331, 0.0547], ["C", 0.1667, 0.5, 0.0677], ["C", 0.3333, 0.8333, 0.0677], ["C", 0.1667, 1.0, 0.0677], ["C", 0.3333, 0.3333, 0.0677], ["C", 0.5, 0.6667, 0.0677], ["C", 0.5, 0.1667, 0.0677], ["C", 0.6667, 0.5, 0.0677], ["C", 0.8333, 0.8333, 0.0677], ["C", 0.6667, 1.0, 0.0677], ["C", 0.8333, 0.3333, 0.0677], ["C", 0.0, 0.6667, 0.0677], ["C", 0.0, 0.1667, 0.0677], ["Si", 0.1667, 0.5, 0.1085], ["Si", 0.3333, 0.8333, 0.1085], ["Si", 0.1667, 1.0, 0.1085], ["Si", 0.3333, 0.3333, 0.1085], ["Si", 0.5, 0.6667, 0.1085], ["Si", 0.5, 0.1667, 0.1085], ["Si", 0.6667, 0.5, 0.1085], ["Si", 0.8333, 0.8333, 0.1085], ["Si", 0.6667, 1.0, 0.1085], ["Si", 0.8333, 0.3333, 0.1085], ["Si", 0.0, 0.6667, 0.1085], ["Si", 0.0, 0.1667, 0.1085], ["C", 0.1667, 0.6667, 0.1221], ["C", 0.3333, 0.0, 0.1221], ["C", 0.1667, 0.1667, 0.1221], ["C", 0.3333, 0.5, 0.1221], ["C", 0.5, 0.8333, 0.1221], ["C", 0.5, 0.3333, 0.1221], ["C", 0.6667, 0.6667, 0.1221], ["C", 0.8333, 0.0, 0.1221], ["C", 0.6667, 0.1667, 0.1221], ["C", 0.8333, 0.5, 0.1221], ["C", 0.0, 0.8333, 0.1221], ["C", 0.0, 0.3333, 0.1221], ["Si", 0.1667, 0.6667, 0.1627], ["Si", 0.3333, 0.0, 0.1627], ["Si", 0.1667, 0.1667, 0.1627], ["Si", 0.3333, 0.5, 0.1627], ["Si", 0.5, 0.8333, 0.1627], ["Si", 0.5, 0.3333, 0.1627], ["Si", 0.6667, 0.6667, 0.1627], ["Si", 0.8333, 0.0, 0.1627], ["Si", 0.6667, 0.1667, 0.1627], ["Si", 0.8333, 0.5, 0.1627], ["Si", 0.0, 0.8333, 0.1627], ["Si", 0.0, 0.3333, 0.1627], ["C", 1.0, 0.5, 0.1762], ["C", 0.1667, 0.8333, 0.1762], ["C", 0.0, 0.0, 0.1762], ["C", 0.1667, 0.3333, 0.1762], ["C", 0.3333, 0.6667, 0.1762], ["C", 0.3333, 0.1667, 0.1762], ["C", 0.5, 0.5, 0.1762], ["C", 0.6667, 0.8333, 0.1762], ["C", 0.5, 1.0, 0.1762], ["C", 0.6667, 0.3333, 0.1762], ["C", 0.8333, 0.6667, 0.1762], ["C", 0.8333, 0.1667, 0.1762], ["Si", 1.0, 0.5, 0.217], ["Si", 0.1667, 0.8333, 0.217], ["Si", 0.0, 0.0, 0.217], ["Si", 0.1667, 0.3333, 0.217], ["Si", 0.3333, 0.6667, 0.217], ["Si", 0.3333, 0.1667, 0.217], ["Si", 0.5, 0.5, 0.217], ["Si", 0.6667, 0.8333, 0.217], ["Si", 0.5, 1.0, 0.217], ["Si", 0.6667, 0.3333, 0.217], ["Si", 0.8333, 0.6667, 0.217], ["Si", 0.8333, 0.1667, 0.217], ["C", 0.1667, 0.6667, 0.2306], ["C", 0.3333, 0.0, 0.2306], ["C", 0.1667, 0.1667, 0.2306], ["C", 0.3333, 0.5, 0.2306], ["C", 0.5, 0.8333, 0.2306], ["C", 0.5, 0.3333, 0.2306], ["C", 0.6667, 0.6667, 0.2306], ["C", 0.8333, 0.0, 0.2306], ["C", 0.6667, 0.1667, 0.2306], ["C", 0.8333, 0.5, 0.2306], ["C", 0.0, 0.8333, 0.2306], ["C", 0.0, 0.3333, 0.2306], ["H", 0.1667, 0.6667, 0.2536], ["H", 0.3333, 0.0, 0.2536], ["H", 0.1667, 0.1667, 0.2536], ["H", 0.3333, 0.5, 0.2536], ["H", 0.5, 0.8333, 0.2536], ["H", 0.5, 0.3333, 0.2536], ["H", 0.6667, 0.6667, 0.2536], ["H", 0.8333, 0.0, 0.2536], ["H", 0.6667, 0.1667, 0.2536], ["H", 0.8333, 0.5, 0.2536], ["H", 0.0, 0.8333, 0.2536], ["H", 0.0, 0.3333, 0.2536], ["Ti", 0.4068, 0.4568, 0.6863], ["O", 0.1986, 0.0804, 0.7402], ["La", 0.7007, 0.6461, 0.7326], ["O", 0.4724, 0.0957, 0.9039], ["O", 0.2188, 0.4042, 0.8478], ["O", 0.3356, 0.3719, 0.9067], ["La", 0.8752, 0.4177, 0.721], ["O", 0.6229, 0.8392, 0.7605], ["O", 0.5038, 0.5161, 0.6269], ["O", 0.9812, 0.3791, 0.6764], ["La", 0.6914, 0.4715, 0.658], ["La", 0.0688, 0.8842, 0.8607], ["O", 0.3068, 0.871, 0.8424], ["O", 0.8565, 0.1689, 0.963], ["La", 0.4785, 0.7943, 0.9307], ["La", 0.2817, 0.0512, 0.6498], ["O", 0.837, 0.6739, 0.6265], ["O", 0.4201, 0.2697, 0.7985], ["O", 0.0861, 0.3745, 0.7443], ["Ti", 0.9412, 0.6424, 0.7943], ["O", 0.7663, 0.4345, 0.9077], ["La", 0.3787, 0.8175, 0.7974], ["O", 0.8232, 0.6589, 0.9623], ["La", 0.8844, 0.8641, 0.6639], ["O", 0.9096, 0.4621, 0.7736], ["O", 0.0275, 0.0056, 0.6253], ["La", 0.426, 0.4577, 0.8181], ["O", 0.2106, 0.1364, 0.8608], ["O", 0.0316, 0.5702, 0.8223], ["O", 0.0052, 0.4846, 0.964], ["La", 0.0428, 0.3694, 0.7945], ["O", 0.8991, 0.71, 0.7601], ["O", 0.4733, 0.5081, 0.9663], ["O", 0.6698, 0.8443, 0.9636], ["O", 0.588, 0.6157, 0.6788], ["O", 0.1296, 0.6361, 0.7126], ["O", 0.4065, 0.0286, 0.6874], ["Ti", 0.0073, 0.267, 0.6517], ["O", 0.0352, 0.1226, 0.7899], ["O", 0.0007, 0.4928, 0.6251], ["La", 0.2096, 0.6264, 0.8635], ["O", 0.6807, 0.9991, 0.906], ["O", 0.3442, 0.6739, 0.6256], ["O", 0.3051, 0.5437, 0.6773], ["O", 0.2106, 0.6023, 0.9123], ["O", 0.6967, 0.2554, 0.8401], ["La", 0.699, 0.2023, 0.9313], ["O", 0.3071, 0.5625, 0.789], ["O", 0.6513, 0.3966, 0.745], ["O", 0.8078, 0.8599, 0.8565], ["O", 0.4833, 0.0046, 0.6261], ["Ti", 0.6617, 0.0249, 0.7518], ["O", 0.7546, 0.1032, 0.7184], ["La", 0.6338, 0.0843, 0.6678], ["La", 0.5555, 0.0221, 0.8629], ["O", 0.4966, 0.9995, 0.9619], ["O", 0.4761, 0.7496, 0.8723], ["O", 0.1608, 0.33, 0.6258], ["La", 0.2834, 0.5855, 0.735], ["O", 0.5104, 0.0556, 0.7607], ["Ti", 0.4976, 0.6996, 0.6506], ["La", 0.1457, 0.6487, 0.6603], ["O", 0.1759, 0.8254, 0.624], ["La", 0.8701, 0.9635, 0.9277], ["La", 0.8072, 0.9301, 0.8052], ["Ti", 0.635, 0.7258, 0.8728], ["O", 0.8428, 0.6057, 0.6989], ["O", 0.6586, 0.8259, 0.6266], ["O", 0.3973, 0.29, 0.6759], ["O", 0.0432, 0.2234, 0.9028], ["La", 0.1734, 0.4071, 0.9415], ["O", 0.0159, 0.6565, 0.878], ["O", 0.9914, 0.8327, 0.8124], ["O", 0.3426, 0.2046, 0.9658], ["O", 0.0422, 0.893, 0.9103], ["O", 0.603, 0.9283, 0.8201], ["O", 0.6537, 0.3388, 0.9647], ["O", 0.0296, 0.0195, 0.9648], ["La", 0.659, 0.293, 0.7898], ["O", 0.658, 0.7095, 0.9107], ["O", 0.1685, 0.8275, 0.9635], ["O", 0.8429, 0.1668, 0.627], ["La", 0.2726, 0.0337, 0.9331], ["O", 0.5201, 0.8274, 0.6757], ["Ti", 0.1982, 0.2786, 0.8788], ["La", 0.79, 0.4821, 0.8582], ["La", 0.5793, 0.4652, 0.9301], ["O", 0.3218, 0.6473, 0.9661], ["O", 0.754, 0.541, 0.8084], ["La", 0.4552, 0.2063, 0.7214], ["O", 0.1949, 0.819, 0.7728], ["O", 0.4136, 0.457, 0.7248], ["O", 0.0954, 0.8696, 0.6754], ["O", 0.5902, 0.5494, 0.8574], ["O", 0.7974, 0.1441, 0.7774], ["O", 0.0067, 0.134, 0.6761], ["O", 0.6516, 0.3037, 0.6249], ["La", 0.0867, 0.826, 0.7252], ["La", 0.005, 0.1294, 0.7279], ["O", 0.6693, 0.2923, 0.6903], ["La", 0.9939, 0.6464, 0.9296], ["La", 0.2015, 0.0436, 0.7898], ["O", 0.8862, 0.8858, 0.7157]]}, "structure_after_r2scan": {"lattice_angstrom": [[9.228, 5.328, 0.0], [-9.228, 5.328, 0.0], [0.0, 0.0, 46.42]], "sites_fractional": [["Si", 0.9954, 0.4983, 0.5909], ["Si", 0.1634, 0.8242, 0.5899], ["Si", 0.0047, 0.9972, 0.5914], ["Si", 0.1658, 0.3355, 0.5908], ["Si", 0.3357, 0.667, 0.5903], ["Si", 0.3334, 0.1679, 0.5813], ["Si", 0.4991, 0.502, 0.5914], ["Si", 0.6674, 0.8311, 0.5906], ["Si", 0.5007, 0.9995, 0.592], ["Si", 0.6621, 0.3258, 0.5901], ["Si", 0.8327, 0.6666, 0.591], ["Si", 0.8339, 0.165, 0.5914], ["C", 0.1666, 0.6617, 0.5765], ["C", 0.3323, 0.9986, 0.5772], ["C", 0.1659, 0.1681, 0.5766], ["C", 0.3326, 0.4992, 0.5771], ["C", 0.5012, 0.8343, 0.5772], ["C", 0.5, 0.3354, 0.5764], ["C", 0.666, 0.6655, 0.5768], ["C", 0.836, 0.9988, 0.5782], ["C", 0.667, 0.1628, 0.577], ["C", 0.8289, 0.4973, 0.5772], ["C", 0.0006, 0.8309, 0.5767], ["C", 0.9983, 0.332, 0.5773], ["Si", 0.1661, 0.6648, 0.5362], ["Si", 0.3332, 0.999, 0.5354], ["Si", 0.1656, 0.167, 0.5353], ["Si", 0.3331, 0.5003, 0.5364], ["Si", 0.5008, 0.8338, 0.5366], ["Si", 0.5008, 0.3351, 0.5352], ["Si", 0.6664, 0.6666, 0.5365], ["Si", 0.8334, 0.9992, 0.5369], ["Si", 0.6676, 0.1656, 0.5365], ["Si", 0.8327, 0.4995, 0.5366], ["Si", 0.9992, 0.8322, 0.5364], ["Si", 0.9995, 0.3335, 0.5366], ["C", 0.1667, 0.5, 0.5227], ["C", 0.3333, 0.8333, 0.5227], ["C", 0.1667, 1.0, 0.5227], ["C", 0.3333, 0.3333, 0.5227], ["C", 0.5, 0.6667, 0.5227], ["C", 0.5, 0.1667, 0.5227], ["C", 0.6667, 0.5, 0.5227], ["C", 0.8333, 0.8333, 0.5227], ["C", 0.6667, 1.0, 0.5227], ["C", 0.8333, 0.3333, 0.5227], ["C", 0.0, 0.6667, 0.5227], ["C", 0.0, 0.1667, 0.5227], ["Si", 0.1667, 0.5, 0.4819], ["Si", 0.3333, 0.8333, 0.4819], ["Si", 0.1667, 1.0, 0.4819], ["Si", 0.3333, 0.3333, 0.4819], ["Si", 0.5, 0.6667, 0.4819], ["Si", 0.5, 0.1667, 0.4819], ["Si", 0.6667, 0.5, 0.4819], ["Si", 0.8333, 0.8333, 0.4819], ["Si", 0.6667, 1.0, 0.4819], ["Si", 0.8333, 0.3333, 0.4819], ["Si", 0.0, 0.6667, 0.4819], ["Si", 0.0, 0.1667, 0.4819], ["C", 0.1667, 0.6667, 0.4683], ["C", 0.3333, 0.0, 0.4683], ["C", 0.1667, 0.1667, 0.4683], ["C", 0.3333, 0.5, 0.4683], ["C", 0.5, 0.8333, 0.4683], ["C", 0.5, 0.3333, 0.4683], ["C", 0.6667, 0.6667, 0.4683], ["C", 0.8333, 0.0, 0.4683], ["C", 0.6667, 0.1667, 0.4683], ["C", 0.8333, 0.5, 0.4683], ["C", 0.0, 0.8333, 0.4683], ["C", 0.0, 0.3333, 0.4683], ["Si", 0.1667, 0.6667, 0.4276], ["Si", 0.3333, 0.0, 0.4276], ["Si", 0.1667, 0.1667, 0.4276], ["Si", 0.3333, 0.5, 0.4276], ["Si", 0.5, 0.8333, 0.4276], ["Si", 0.5, 0.3333, 0.4276], ["Si", 0.6667, 0.6667, 0.4276], ["Si", 0.8333, 0.0, 0.4276], ["Si", 0.6667, 0.1667, 0.4276], ["Si", 0.8333, 0.5, 0.4276], ["Si", 0.0, 0.8333, 0.4276], ["Si", 0.0, 0.3333, 0.4276], ["C", 1.0, 0.5, 0.4142], ["C", 0.1667, 0.8333, 0.4142], ["C", 0.0, 0.0, 0.4142], ["C", 0.1667, 0.3333, 0.4142], ["C", 0.3333, 0.6667, 0.4142], ["C", 0.3333, 0.1667, 0.4142], ["C", 0.5, 0.5, 0.4142], ["C", 0.6667, 0.8333, 0.4142], ["C", 0.5, 1.0, 0.4142], ["C", 0.6667, 0.3333, 0.4142], ["C", 0.8333, 0.6667, 0.4142], ["C", 0.8333, 0.1667, 0.4142], ["Si", 1.0, 0.5, 0.3734], ["Si", 0.1667, 0.8333, 0.3734], ["Si", 0.0, 0.0, 0.3734], ["Si", 0.1667, 0.3333, 0.3734], ["Si", 0.3333, 0.6667, 0.3734], ["Si", 0.3333, 0.1667, 0.3734], ["Si", 0.5, 0.5, 0.3734], ["Si", 0.6667, 0.8333, 0.3734], ["Si", 0.5, 1.0, 0.3734], ["Si", 0.6667, 0.3333, 0.3734], ["Si", 0.8333, 0.6667, 0.3734], ["Si", 0.8333, 0.1667, 0.3734], ["C", 0.1667, 0.6667, 0.3598], ["C", 0.3333, 0.0, 0.3598], ["C", 0.1667, 0.1667, 0.3598], ["C", 0.3333, 0.5, 0.3598], ["C", 0.5, 0.8333, 0.3598], ["C", 0.5, 0.3333, 0.3598], ["C", 0.6667, 0.6667, 0.3598], ["C", 0.8333, 0.0, 0.3598], ["C", 0.6667, 0.1667, 0.3598], ["C", 0.8333, 0.5, 0.3598], ["C", 0.0, 0.8333, 0.3598], ["C", 0.0, 0.3333, 0.3598], ["H", 0.1667, 0.6667, 0.3368], ["H", 0.3333, 0.0, 0.3368], ["H", 0.1667, 0.1667, 0.3368], ["H", 0.3333, 0.5, 0.3368], ["H", 0.5, 0.8333, 0.3368], ["H", 0.5, 0.3333, 0.3368], ["H", 0.6667, 0.6667, 0.3368], ["H", 0.8333, 0.0, 0.3368], ["H", 0.6667, 0.1667, 0.3368], ["H", 0.8333, 0.5, 0.3368], ["H", 0.0, 0.8333, 0.3368], ["H", 0.0, 0.3333, 0.3368], ["Si", 0.9998, 0.5011, 0.9992], ["Si", 0.1675, 0.836, 0.9985], ["Si", 0.0024, 0.0028, 0.9993], ["Si", 0.1662, 0.3329, 0.011], ["Si", 0.3318, 0.671, 0.0004], ["Si", 0.3374, 0.1758, 0.0005], ["Si", 0.4956, 0.501, 0.0006], ["Si", 0.6661, 0.8356, 0.9981], ["Si", 0.5019, 0.0056, 0.998], ["Si", 0.6645, 0.3393, 0.9997], ["Si", 0.8319, 0.6682, 0.9978], ["Si", 0.8356, 0.1652, 0.9988], ["C", 0.1649, 0.6686, 0.0133], ["C", 0.3344, 0.0043, 0.0124], ["C", 0.1672, 0.1668, 0.0151], ["C", 0.3313, 0.5033, 0.015], ["C", 0.5003, 0.8371, 0.0127], ["C", 0.5007, 0.3384, 0.0147], ["C", 0.6654, 0.6683, 0.0125], ["C", 0.834, 0.0002, 0.013], ["C", 0.6696, 0.171, 0.0122], ["C", 0.8345, 0.503, 0.0128], ["C", 0.9998, 0.8344, 0.0124], ["C", 0.9986, 0.3338, 0.0139], ["Si", 0.166, 0.6678, 0.0538], ["Si", 0.3339, 0.0005, 0.0534], ["Si", 0.1666, 0.1652, 0.0556], ["Si", 0.3339, 0.5014, 0.0557], ["Si", 0.5002, 0.8347, 0.0535], ["Si", 0.5009, 0.3342, 0.0545], ["Si", 0.6673, 0.6671, 0.0534], ["Si", 0.8325, 0.999, 0.0536], ["Si", 0.6667, 0.1667, 0.0533], ["Si", 0.8338, 0.5013, 0.0535], ["Si", 0.9992, 0.8327, 0.0533], ["Si", 0.9984, 0.3332, 0.0553], ["C", 0.1667, 0.5, 0.0677], ["C", 0.3333, 0.8333, 0.0677], ["C", 0.1667, 1.0, 0.0677], ["C", 0.3333, 0.3333, 0.0677], ["C", 0.5, 0.6667, 0.0677], ["C", 0.5, 0.1667, 0.0677], ["C", 0.6667, 0.5, 0.0677], ["C", 0.8333, 0.8333, 0.0677], ["C", 0.6667, 1.0, 0.0677], ["C", 0.8333, 0.3333, 0.0677], ["C", 0.0, 0.6667, 0.0677], ["C", 0.0, 0.1667, 0.0677], ["Si", 0.1667, 0.5, 0.1085], ["Si", 0.3333, 0.8333, 0.1085], ["Si", 0.1667, 1.0, 0.1085], ["Si", 0.3333, 0.3333, 0.1085], ["Si", 0.5, 0.6667, 0.1085], ["Si", 0.5, 0.1667, 0.1085], ["Si", 0.6667, 0.5, 0.1085], ["Si", 0.8333, 0.8333, 0.1085], ["Si", 0.6667, 1.0, 0.1085], ["Si", 0.8333, 0.3333, 0.1085], ["Si", 0.0, 0.6667, 0.1085], ["Si", 0.0, 0.1667, 0.1085], ["C", 0.1667, 0.6667, 0.1221], ["C", 0.3333, 0.0, 0.1221], ["C", 0.1667, 0.1667, 0.1221], ["C", 0.3333, 0.5, 0.1221], ["C", 0.5, 0.8333, 0.1221], ["C", 0.5, 0.3333, 0.1221], ["C", 0.6667, 0.6667, 0.1221], ["C", 0.8333, 0.0, 0.1221], ["C", 0.6667, 0.1667, 0.1221], ["C", 0.8333, 0.5, 0.1221], ["C", 0.0, 0.8333, 0.1221], ["C", 0.0, 0.3333, 0.1221], ["Si", 0.1667, 0.6667, 0.1627], ["Si", 0.3333, 0.0, 0.1627], ["Si", 0.1667, 0.1667, 0.1627], ["Si", 0.3333, 0.5, 0.1627], ["Si", 0.5, 0.8333, 0.1627], ["Si", 0.5, 0.3333, 0.1627], ["Si", 0.6667, 0.6667, 0.1627], ["Si", 0.8333, 0.0, 0.1627], ["Si", 0.6667, 0.1667, 0.1627], ["Si", 0.8333, 0.5, 0.1627], ["Si", 0.0, 0.8333, 0.1627], ["Si", 0.0, 0.3333, 0.1627], ["C", 1.0, 0.5, 0.1762], ["C", 0.1667, 0.8333, 0.1762], ["C", 0.0, 0.0, 0.1762], ["C", 0.1667, 0.3333, 0.1762], ["C", 0.3333, 0.6667, 0.1762], ["C", 0.3333, 0.1667, 0.1762], ["C", 0.5, 0.5, 0.1762], ["C", 0.6667, 0.8333, 0.1762], ["C", 0.5, 1.0, 0.1762], ["C", 0.6667, 0.3333, 0.1762], ["C", 0.8333, 0.6667, 0.1762], ["C", 0.8333, 0.1667, 0.1762], ["Si", 1.0, 0.5, 0.217], ["Si", 0.1667, 0.8333, 0.217], ["Si", 0.0, 0.0, 0.217], ["Si", 0.1667, 0.3333, 0.217], ["Si", 0.3333, 0.6667, 0.217], ["Si", 0.3333, 0.1667, 0.217], ["Si", 0.5, 0.5, 0.217], ["Si", 0.6667, 0.8333, 0.217], ["Si", 0.5, 1.0, 0.217], ["Si", 0.6667, 0.3333, 0.217], ["Si", 0.8333, 0.6667, 0.217], ["Si", 0.8333, 0.1667, 0.217], ["C", 0.1667, 0.6667, 0.2306], ["C", 0.3333, 0.0, 0.2306], ["C", 0.1667, 0.1667, 0.2306], ["C", 0.3333, 0.5, 0.2306], ["C", 0.5, 0.8333, 0.2306], ["C", 0.5, 0.3333, 0.2306], ["C", 0.6667, 0.6667, 0.2306], ["C", 0.8333, 0.0, 0.2306], ["C", 0.6667, 0.1667, 0.2306], ["C", 0.8333, 0.5, 0.2306], ["C", 0.0, 0.8333, 0.2306], ["C", 0.0, 0.3333, 0.2306], ["H", 0.1667, 0.6667, 0.2536], ["H", 0.3333, 0.0, 0.2536], ["H", 0.1667, 0.1667, 0.2536], ["H", 0.3333, 0.5, 0.2536], ["H", 0.5, 0.8333, 0.2536], ["H", 0.5, 0.3333, 0.2536], ["H", 0.6667, 0.6667, 0.2536], ["H", 0.8333, 0.0, 0.2536], ["H", 0.6667, 0.1667, 0.2536], ["H", 0.8333, 0.5, 0.2536], ["H", 0.0, 0.8333, 0.2536], ["H", 0.0, 0.3333, 0.2536], ["Ti", 0.424, 0.4369, 0.6842], ["O", 0.2042, 0.049, 0.7404], ["La", 0.7067, 0.6176, 0.7321], ["O", 0.4047, 0.9851, 0.904], ["O", 0.2252, 0.3944, 0.8483], ["O", 0.358, 0.4052, 0.9086], ["La", 0.8773, 0.3806, 0.7225], ["O", 0.6298, 0.8376, 0.7643], ["O", 0.4984, 0.5097, 0.6263], ["O", 0.9874, 0.3765, 0.6745], ["La", 0.7518, 0.4683, 0.6572], ["La", 0.0758, 0.8972, 0.8639], ["O", 0.3251, 0.8797, 0.8352], ["O", 0.8547, 0.1717, 0.9638], ["La", 0.4717, 0.8192, 0.9289], ["La", 0.2857, 0.0323, 0.6506], ["O", 0.8347, 0.674, 0.6258], ["O", 0.4104, 0.2526, 0.7993], ["O", 0.0825, 0.3415, 0.745], ["Ti", 0.9788, 0.6436, 0.7922], ["O", 0.7668, 0.4467, 0.9077], ["La", 0.3998, 0.8011, 0.7971], ["O", 0.8268, 0.6626, 0.9625], ["La", 0.8825, 0.8557, 0.6637], ["O", 0.9254, 0.4638, 0.7723], ["O", 0.0327, 0.0089, 0.6258], ["La", 0.4378, 0.4575, 0.8186], ["O", 0.2478, 0.1421, 0.8747], ["O", 0.0188, 0.5366, 0.8238], ["O", 0.0025, 0.4825, 0.9643], ["La", 0.0379, 0.3518, 0.7963], ["O", 0.899, 0.7174, 0.7639], ["O", 0.4632, 0.4975, 0.9665], ["O", 0.6676, 0.8427, 0.9631], ["O", 0.6117, 0.5865, 0.6768], ["O", 0.1534, 0.6236, 0.712], ["O", 0.4059, 0.9976, 0.688], ["Ti", 0.0031, 0.2502, 0.652], ["O", 0.0203, 0.0685, 0.786], ["O", 0.9859, 0.4996, 0.6257], ["La", 0.2128, 0.6242, 0.8637], ["O", 0.6936, 0.0343, 0.9048], ["O", 0.352, 0.6718, 0.6259], ["O", 0.3243, 0.527, 0.6757], ["O", 0.1933, 0.5831, 0.9124], ["O", 0.6803, 0.2612, 0.8427], ["La", 0.7146, 0.2234, 0.9336], ["O", 0.3082, 0.5451, 0.7885], ["O", 0.6566, 0.3721, 0.7443], ["O", 0.8328, 0.8642, 0.8565], ["O", 0.4882, 0.0004, 0.6266], ["Ti", 0.6677, 0.0228, 0.7567], ["O", 0.7582, 0.0985, 0.7228], ["La", 0.6324, 0.0527, 0.6696], ["La", 0.5428, 0.0215, 0.8636], ["O", 0.5088, 0.0151, 0.9628], ["O", 0.4625, 0.7618, 0.8773], ["O", 0.1574, 0.3292, 0.626], ["La", 0.286, 0.5494, 0.7354], ["O", 0.5006, 0.0302, 0.7642], ["Ti", 0.506, 0.6782, 0.6493], ["La", 0.1615, 0.6369, 0.6606], ["O", 0.1766, 0.8156, 0.6241], ["La", 0.8655, 0.9717, 0.9275], ["La", 0.8134, 0.8601, 0.8043], ["Ti", 0.634, 0.7523, 0.8678], ["O", 0.8641, 0.5815, 0.7029], ["O", 0.6617, 0.822, 0.6262], ["O", 0.3664, 0.2491, 0.678], ["O", 0.0678, 0.2296, 0.9064], ["La", 0.1955, 0.4216, 0.9435], ["O", 0.0301, 0.6691, 0.8772], ["O", 0.0088, 0.8119, 0.816], ["O", 0.3357, 0.2003, 0.9665], ["O", 0.0261, 0.8821, 0.9121], ["O", 0.5951, 0.8321, 0.8281], ["O", 0.6528, 0.3491, 0.965], ["O", 0.0266, 0.0244, 0.9651], ["La", 0.6587, 0.2973, 0.7924], ["O", 0.666, 0.7443, 0.907], ["O", 0.1714, 0.8343, 0.9633], ["O", 0.8387, 0.1653, 0.6273], ["La", 0.2575, 0.0417, 0.9315], ["O", 0.5493, 0.8038, 0.6773], ["Ti", 0.2219, 0.292, 0.8826], ["La", 0.7962, 0.4997, 0.8566], ["La", 0.6111, 0.5208, 0.9303], ["O", 0.3256, 0.6566, 0.9658], ["O", 0.7366, 0.5334, 0.808], ["La", 0.4558, 0.1834, 0.7213], ["O", 0.1667, 0.7597, 0.7758], ["O", 0.4321, 0.4415, 0.7232], ["O", 0.0942, 0.8503, 0.6753], ["O", 0.5912, 0.5695, 0.8578], ["O", 0.7897, 0.1479, 0.7834], ["O", 0.9756, 0.1116, 0.6776], ["O", 0.6315, 0.3021, 0.6241], ["La", 0.0847, 0.796, 0.7244], ["La", 0.0046, 0.0936, 0.7316], ["O", 0.6703, 0.2692, 0.6887], ["La", 0.0049, 0.6499, 0.9292], ["La", 0.2114, 0.0193, 0.7901], ["O", 0.8842, 0.8587, 0.7144]]}, "definitions": "The barrier for holes is the channel's valence edge less the insulator's, and that for electrons is the insulator's conduction edge less the channel's. By our own rule, the glass's valence edge passes over one filled level for every 20 anions, which in oxides usually puts it 0.2 to 0.7 eV under the highest, and with nitrogen can put it further. Its conduction edge passes over up to as many empty levels that are spread over fewer than ten atoms.", "run_times": ["r²SCAN and HSE06 on the channel's crystal (8 atoms): 8 s on 16 vCPUs (Intel Xeon).", "melt, quench and vibrations of the glass with PET-MAD, 6 runs (91 atoms): 893 to 1,368 s each on 4 vCPUs (AMD EPYC, Intel Xeon).", "r²SCAN relaxation of the glass in the DFT code, 6 runs (91 atoms): 183 to 804 s each on 16 vCPUs (AMD EPYC, Intel Xeon).", "levels of the glass in the DFT code, once with HSE06 and twice with dielectric-dependent PBE0, 6 runs (91 atoms): 216 to 385 s each on 16 vCPUs (AMD EPYC).", "melt and quench of the insulator on the channel with PET-MAD, 10 runs (271 atoms): 1,094 to 1,405 s each on 16 vCPUs (AMD EPYC).", "r²SCAN relaxation of the stack in the DFT code, 10 runs (367 atoms): 263 to 639 s each on 16 vCPUs (AMD EPYC, Intel Xeon)."]}